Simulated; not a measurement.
{"formula": "PbMoF5", "space_group": "C2/c", "property": "effective masses", "method": {"name": "r²SCAN+U without spin–orbit coupling or phonons, as the bare bands' conductivity masses, averaged over each edge's carriers at 300 K", "program": "The DFT code and BoltzTraP2 26.3.1"}, "notes": ["A carrier's mass is the harmonic mean over directions.", "The distance to the next band is the least at one k-point, among the states within 0.1 eV of the edge.", "Spin–orbit coupling on its heavy atoms can change the masses markedly.", "The moments are held in their order, which a real crystal may have lost at 300 K. Another order, even of nearly the same energy, can halve or double a heavy mass.", "Values are capped at 50 mₑ. A heavier mass is only rough, and the interpolation's noise can make it far too light.", "These masses can depend strongly on the U, and with the same U two codes differed by a quarter in one of our tests. Real carriers in such a crystal may hop as small polarons, which are left out.", "Coordinates of k are in the reciprocal axes of the conventional cell.", "The remaining notes are on the crystal's structure and ground state.", "The gap in r²SCAN+U may be too narrow, but a U on Mo or W can also open a gap in a crystal that is really a metal.", "r²SCAN+U can choose the wrong magnetic order, or give one to a crystal that really has none."], "caution": "Some of these results are doubtful; see the notes after them.", "values": {"electron_mass_mₑ": 0.97, "electron_masses_by_direction_mₑ": {"along c": 0.67, "along b": 0.71, "normal to the bc plane": 4.5}, "electron_density_of_states_mass_mₑ": 1.4, "effective_density_of_conduction_states_at_300_K_per_cm3": 4.1e+19, "conduction_bottom_at": "zone-boundary point k = (0.5, 0.5, 0)", "distance_to_the_next_conduction_band_of_its_spin_eV": 0.32, "hole_mass_mₑ": "over 50", "hole_masses_by_direction_mₑ": {"at 9° from a": 39, "along b": 40, "at 9° from the normal to the ab plane": "over 50"}, "hole_density_of_states_mass_mₑ": 18, "effective_density_of_valence_states_at_300_K_per_cm3": 1.9e+21, "valence_top_at": "zone-boundary point k = (1, 0, −0.5)", "distance_to_the_next_valence_band_of_its_spin_eV": 0.12}, "structure": {"cell": {"a": 9.359, "b": 7.037, "c": 8.117, "beta": 112.21}, "sites": [["Pb", "4e", 0, 0.4696, 0.25], ["Mo", "4a", 0, 0, 0], ["F", "4e", 0, 0.0736, 0.25], ["F", "8f", 0.0238, 0.2902, 0.5498], ["F", "8f", 0.2331, 0.0354, 0.0989]], "relaxed_in": "r²SCAN+U (U = 2.7 eV on Mo)", "starting_structure": "a calculated one from the Alexandria database"}, "ground_state": {"method": "r²SCAN+U", "program": "dft", "energy_above_hull_meV_per_atom": 26, "magnetic_order": "antiferromagnetic"}, "notes_on_the_results": {"notes": ["Holes, whose edge lies at the zone-boundary point k = (1, 0, −0.5): 38.6 mₑ at 9° from a, 39.9 along b and 280 at 9° from the normal to the ab plane, with a harmonic mean of 55. Their density-of-states mass, with all bands and valleys, is 17.6 mₑ. At the edge's own wavevector, the next band of its spin lies 0.19 eV lower. Among the states within 0.1 eV of the edge, that vertical distance falls to about 0.12 eV."], "on_the_method": {"known_error": "We have no test on magnets or on bands as narrow as its holes', whose masses depend strongly on the functional and the U, and whose real carriers often hop as small polarons."}}, "run_times": {"this_property": ["r²SCAN+U single point with band energies, 5 runs (14 atoms, 144 k-points, spin-polarised): from 20 s (bands at 123 k-points) to 57 s (bands at 320 k-points) on 16 vCPUs, summing to 3.1 min.", "BoltzTraP2, band interpolation and Boltzmann transport (14 atoms, 10 bands, 651 irreducible k-points): 19 s on 4 vCPUs (Intel Xeon).", "Together these used 51 vCPU-minutes."]}}